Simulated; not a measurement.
{"formula": "Pd14CuGa", "space_group": "Amm2", "property": "electric field gradients and quadrupole couplings", "method": {"name": "r²SCAN", "program": "our DFT code", "known_error": "In our tests on 74 crystals, none a known magnet or with a U, 83 quadrupole couplings lay typically 10% from the measured ones, but small ones can be far off, and in four salts with nearly degenerate d orbitals Fe's Mössbauer splittings were mostly 1.6 to 3 times too large."}, "notes": ["The gradients are for atoms at rest. Vzz is the tensor's principal value of largest size. A coupling is the size of eQVzz/h, for the isotope's tabulated quadrupole moment Q (Stone, IAEA, INDC(NDS)-0833, 2021). A site's number counts its element's sites in the structure's order.", "The gradients are those of the magnetic state, whose order, uneven filling of the orbitals or slight distortion can give a site a gradient or an asymmetry that the structure's symmetry forbids. Where it makes a site's atoms differ, the largest is given. An NQR line leaves out the hyperfine field of that order, which would split it."], "caution": "Some of these results are doubtful; see the notes after them.", "structure": {"cell": {"a": 8.978, "b": 5.541, "c": 9.455}, "sites": [["Pd", "2a", 0, 0, 0.0004], ["Pd", "2a", 0, 0, 0.5], ["Pd", "4c", 0.2508, 0, 0.1711], ["Pd", "4c", 0.2509, 0, 0.6702], ["Pd", "4d", 0, 0.25, 0.2519], ["Pd", "4e", 0.5, 0.2502, 0.5978], ["Pd", "8f", 0.2614, 0.249, 0.9182], ["Cu", "2b", 0.5, 0, 0.3423], ["Ga", "2b", 0.5, 0, 0.8428]], "relaxed_in": "r²SCAN", "starting_structure": "a calculated one from the Alexandria database"}, "values": {"sites": {"Pd1": {"Vzz_1e21_V_per_m2": -1.57, "asymmetry": 0.53, "isotope": "105Pd", "quadrupole_coupling_size_MHz": 25.0, "highest_NQR_line_MHz": 7.14}, "Pd2": {"Vzz_1e21_V_per_m2": -0.78, "asymmetry": 0.24, "isotope": "105Pd", "quadrupole_coupling_size_MHz": 12.5, "highest_NQR_line_MHz": 3.7}, "Pd3": {"Vzz_1e21_V_per_m2": -1.37, "asymmetry": 0.7, "isotope": "105Pd", "quadrupole_coupling_size_MHz": 21.9, "highest_NQR_line_MHz": 6.09}, "Pd4": {"Vzz_1e21_V_per_m2": -0.98, "asymmetry": 0.49, "isotope": "105Pd", "quadrupole_coupling_size_MHz": 15.6, "highest_NQR_line_MHz": 4.48}, "Pd5": {"Vzz_1e21_V_per_m2": -1.22, "asymmetry": 0.67, "isotope": "105Pd", "quadrupole_coupling_size_MHz": 19.4, "highest_NQR_line_MHz": 5.43}, "Pd6": {"Vzz_1e21_V_per_m2": 2.31, "asymmetry": 0.26, "isotope": "105Pd", "quadrupole_coupling_size_MHz": 36.8, "highest_NQR_line_MHz": 10.9}, "Pd7": {"Vzz_1e21_V_per_m2": -1.19, "asymmetry": 0.89, "isotope": "105Pd", "quadrupole_coupling_size_MHz": 18.9, "highest_NQR_line_MHz": 5.09}, "Cu": {"Vzz_1e21_V_per_m2": 2.54, "asymmetry": 0.01, "Vzz_axis": "along b (towards a neighbouring Ga)", "isotope": "63Cu", "quadrupole_coupling_size_MHz": 13.5, "highest_NQR_line_MHz": 6.75}, "Ga": {"Vzz_1e21_V_per_m2": -2.62, "asymmetry": 0.4, "isotope": "69Ga", "quadrupole_coupling_size_MHz": 10.8, "highest_NQR_line_MHz": 5.56}}}, "ground_state": {"method": "r²SCAN", "program": "our DFT code", "energy_above_hull_meV_per_atom": 31, "magnetic_order": "ferromagnetic", "kind_of_order_is_decided_in_this_method": false}, "notes_on_the_results": {"notes": ["By Löwdin's projections, Cu's d orbitals hold 9.77 electrons, and dxy + dx²−y² − (dxz + dyz)/2 − dz² is +0.03, with z along the axis of Vzz. These counts move charge from anions to cations, so they compare only between sites with like neighbours, and to about 0.03 electron. A positive imbalance makes Vzz more positive, but uneven p orbitals, which aren't counted, often outweigh it.", "The gradient at Pd1, Pd2, Pd3, Pd4, Pd5, Pd6 and Pd7 is what is left of large parts that cancel. In our repeats of gradients over 0.3 × 10²¹ V/m² that passed our other checks, our DFT code's and VASP's sizes differed by over a quarter at 3 of 36 sites of Pd and 12 of 55 of Pt.", "At Pd1, Pd2, Pd3, Pd4, Pd5, Pd6, Pd7 and Ga, a coarser mesh of k-points may change the gradient by up to a quarter, or by 0.04 × 10²¹ V/m² where it is small.", "Where the asymmetry is near 1, Vzz's sign and axis say little.", "The remaining notes are on the crystal's structure and ground state.", "The magnetic order is undecided, since the lowest states are too close to rank with confidence. DFT often gives a metal weak moments that the real one lacks, so this one's may not be real."]}, "run_times": {"this_property": ["Our DFT code, r²SCAN single point with electric field gradients, 2 runs (16 atoms, spin-polarised): 92 s (384 k-points) and 3.4 min (864 k-points) on 16 vCPUs.", "Our DFT code, r²SCAN single point (16 atoms, 960 k-points, spin-polarised): 7.8 min on 16 vCPUs (Intel Xeon).", "Together these used 3.4 vCPU-hours."]}}